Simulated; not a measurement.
{"formula": "La4RhAg3", "space_group": "P4/mmm", "property": "electric field gradients and quadrupole couplings", "method": {"name": "r²SCAN", "program": "dft", "known_error": "In our tests on 74 crystals, 83 quadrupole couplings of various elements lay typically 10% from the measured ones, and within 25% four times in five, though small ones can be far off."}, "notes": ["The gradients are for atoms at rest. Vzz is the tensor's principal value of largest size. A coupling is the size of eQVzz/h, for the isotope's tabulated quadrupole moment Q (Stone, IAEA, INDC(NDS)-0833, 2021). A site's number counts its element's sites in the structure's order."], "caution": "Some of these results are doubtful; see the notes after them.", "values": {"sites": {"La1": {"Vzz_1e21_V_per_m2": 3.54, "asymmetry": 0.0, "Vzz_axis": "along c (towards a neighbouring La)", "isotope": "139La", "quadrupole_coupling_size_MHz": 17.6, "highest_NQR_line_MHz": 3.77}, "La2": {"Vzz_1e21_V_per_m2": -4.83, "asymmetry": 0.0, "Vzz_axis": "along c", "isotope": "139La", "quadrupole_coupling_size_MHz": 24.1, "highest_NQR_line_MHz": 5.15}, "Rh": {"Vzz_1e21_V_per_m2": null}, "Ag1": {"Vzz_1e21_V_per_m2": -0.93, "asymmetry": 0.0}, "Ag2": {"Vzz_1e21_V_per_m2": 0.59, "asymmetry": 0.0}}}, "structure": {"cell": {"a": 3.718, "c": 15.286}, "sites": [["La", "2g", 0, 0, 0.109], ["La", "2g", 0, 0, 0.3704], ["Rh", "1c", 0.5, 0.5, 0], ["Ag", "1d", 0.5, 0.5, 0.5], ["Ag", "2h", 0.5, 0.5, 0.2437]], "relaxed_in": "r²SCAN", "starting_structure": "a calculated one from the Alexandria database"}, "ground_state": {"method": "r²SCAN", "program": "dft", "energy_above_hull_meV_per_atom": 46, "magnetic_order": "none"}, "notes_on_the_results": {"notes": ["In 10²¹ V/m², Vzz comes out as −0.62 (asymmetry 0.00) at Rh. That isn't given as a value, since it changes much with the k-points.", "At Ag1 and Ag2, a coarser mesh of k-points may change the gradient by up to a quarter, or by 0.04 × 10²¹ V/m² where it is small."]}, "run_times": {"this_property": ["r²SCAN single point with electric field gradients (8 atoms, 1,936 k-points): 20 s on 16 vCPUs (AMD EPYC).", "r²SCAN single point with electric field gradients (8 atoms, 864 k-points): 29 s on 4 vCPUs (AMD EPYC).", "Together these used 7.3 vCPU-minutes."]}}